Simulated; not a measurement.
{"formula": "EuCl3", "space_group": "P2_1/m", "property": "band gap and magnetic moments under pressure", "method": {"name": "r²SCAN+rVV10, from cells of slightly less and more volume with the shape and atoms relaxed, at 0 K", "program": "dft", "known_error": "In our tests of r²SCAN on nine mostly stiff crystals without moments, the gap's dE/d ln V was on average 1.0 eV from the measured one and its dE/dP 7 meV per GPa, though a soft crystal's error per GPa can be many times that, and those tests say nothing of a magnet's slopes."}, "notes": ["The remaining notes are on the crystal's structure and ground state.", "r²SCAN puts Eu's filled 4f levels too high, which narrows the gap of a compound of divalent Eu or closes it, and its volume can be 5% too small. It also binds trivalent Eu too weakly, by about 0.6 eV for each Eu atom beyond its usual error, in our test against measurement.", "Beside the open 4f shell of trivalent Ce, Eu or Yb, the gap in r²SCAN+rVV10 usually opens at the 4f levels, and was 4 to 8 times too narrow in our tests on five oxides.", "r²SCAN+rVV10 can choose the wrong magnetic order, or give one to a crystal that really has none."], "caution": "Some of these results are doubtful; see the notes after them.", "structure": {"cell": {"a": 7.279, "b": 4.193, "c": 7.412, "beta": 119.69}, "sites": [["Eu", "2e", 0.1658, 0.25, 0.3297], ["Cl", "2e", 0.1155, 0.25, 0.9136], ["Cl", "2e", 0.579, 0.25, 0.6988], ["Cl", "2e", 0.8055, 0.25, 0.3939]], "relaxed_in": "r²SCAN+rVV10", "starting_structure": "a calculated one from the Materials Project"}, "values": {"gap_slope_with_pressure_meV_per_GPa": 11.1, "gap_slope_with_log_volume_eV": -0.41, "least_direct_gap_slope_with_log_volume_eV": -0.87, "log_moment_slope_with_log_volume": 0.13, "hydrostatic_bulk_modulus_GPa": 37.0}, "ground_state": {"method": "r²SCAN+rVV10", "program": "dft", "energy_above_hull_meV_per_atom": 31, "band_gap_eV": 0.09, "magnetic_order": "ferromagnetic"}, "notes_on_the_results": {"notes": ["With 1% less and more volume (steps of 0.01 in ln V), and the shape and atoms relaxed, in the same magnetic order, the pressure changes by +0.38 and −0.36 GPa, which is a bulk modulus of 37.0 GPa. Each 1% of volume changes a by 0.43%, b by 0.12% and c by 0.47%, and the angles too.", "The r²SCAN+rVV10 gap changes by +4 meV when squeezed and by −4 meV when stretched, so dE/d ln V is −0.41 eV and dE/dP is 11.1 meV per GPa.", "The least direct gap changes by +9 meV when squeezed and by −9 meV when stretched, so its dE/d ln V is −0.87 eV and its dE/dP is 23.4 meV per GPa.", "The integral of the spin density's size, which is 1.67 μB per atom, changes by −0.12% when squeezed and by +0.13% when stretched, so d ln m/d ln V is 0.13. The net moment doesn't change.", "A slope of under 1 eV in the volume is within the method's error, so even its sign is unsure.", "The remaining notes are on the crystal's structure and ground state.", "Its Eu has a moment of about 6 μB, which marks it as trivalent, or nearly so. The real trivalent ion has no moment in its ground state, since its orbital moment, which is left out here, cancels its spin. r²SCAN+rVV10 also puts its one empty majority-spin 4f level at or just above the Fermi level, which closes any real gap or makes it far too narrow."]}, "run_times": {"this_property": ["r²SCAN+rVV10 relaxation in a fixed cell, 7 runs (8 atoms, 180 k-points, spin-polarised): from 13 s (1 step) to 24 s (3 steps) on 16 vCPUs (AMD EPYC), summing to 2.3 min.", "r²SCAN+rVV10 single point with band energies, 3 runs (8 atoms, 180 k-points, spin-polarised): from 25 s to 28 s (both of those: bands at 189 k-points) on 16 vCPUs (AMD EPYC), summing to 79 s.", "Together these used 58 vCPU-minutes."]}}